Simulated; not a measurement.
{"formula": "La3Re2O9", "space_group": "P-1", "property": "relaxed structure and formation energy", "method": {"name": "r²SCAN", "program": "dft", "known_error": "On oxides and halides in our tests, it missed measured formation enthalpies by 0.07 eV per atom and volumes by 1% on average. Its competing phases and elements may have used any of our builds. Put on one zero, their energies agreed within 0.13 meV per atom in nine of ten, but about one magnetic run in fifty ended in another state."}, "notes": ["A learned potential took the relaxation's first steps, and DFT finished it. No distortion of lower symmetry was looked for, except any that an order of spins or orbitals brings, so the crystal may be unstable against one.", "The values with spin–orbit coupling rest on a further run, with no atom moved. All the others leave it out.", "The hull is built from a list of measured and predicted phases of these elements, in the same method. Most of those were relaxed by a learned potential and then loosely by DFT, which in a few left the potential's cell as it was.", "In our tests the cohesive energies of 22 transition metals missed by 0.4 eV per atom on average, and a compound carries its elements' errors in proportion.", "A label such as La1 counts that element's sites, in the structure's order.", "The formation energy is relative to double hcp La, hcp Re and O₂ molecules.", "Our list of phases has no other structure of this formula, so none was compared."], "caution": "Some of these results are doubtful; see the notes after them.", "structure": {"cell": {"a": 5.674, "b": 6.87, "c": 11.158, "alpha": 77.57, "beta": 75.65, "gamma": 69.14}, "sites": [["La", "2i", 0.0043, 0.2229, 0.2691], ["La", "2i", 0.2244, 0.1632, 0.8824], ["La", "2i", 0.2819, 0.5944, 0.3811], ["Re", "2i", 0.3574, 0.1211, 0.5701], ["Re", "2i", 0.49, 0.6103, 0.9096], ["O", "2i", 0.068, 0.1145, 0.7099], ["O", "2i", 0.1175, 0.2518, 0.4608], ["O", "2i", 0.1476, 0.8103, 0.9356], ["O", "2i", 0.1806, 0.5098, 0.1884], ["O", "2i", 0.3029, 0.4152, 0.5904], ["O", "2i", 0.3602, 0.4797, 0.8162], ["O", "2i", 0.3723, 0.8221, 0.576], ["O", "2i", 0.3885, 0.1725, 0.0727], ["O", "2i", 0.416, 0.9402, 0.3144]], "relaxed_in": "r²SCAN", "before_relaxation": {"source": "a measured one from the Crystallography Open Database", "space_group": "P-1", "cell": {"a": 5.673, "b": 6.858, "c": 11.136, "alpha": 76.38, "beta": 75.89, "gamma": 68.83}, "sites": [["La", "2i", 0.0021, 0.2248, 0.2705], ["La", "2i", 0.2206, 0.1659, 0.8822], ["La", "2i", 0.2818, 0.5945, 0.3804], ["Re", "2i", 0.3553, 0.1219, 0.5717], ["Re", "2i", 0.4906, 0.6122, 0.9091], ["O", "2i", 0.0652, 0.1151, 0.7113], ["O", "2i", 0.1143, 0.2492, 0.4633], ["O", "2i", 0.151, 0.8091, 0.9346], ["O", "2i", 0.1826, 0.5096, 0.1872], ["O", "2i", 0.297, 0.4155, 0.5927], ["O", "2i", 0.3627, 0.4793, 0.816], ["O", "2i", 0.3789, 0.8218, 0.5736], ["O", "2i", 0.3829, 0.1736, 0.0726], ["O", "2i", 0.4172, 0.9442, 0.3131]]}}, "values": {"formation_energy_eV_per_atom": -2.896, "energy_above_hull_meV_per_atom": 0, "cohesive_energy_eV_per_atom": 6.64, "band_gap_eV": 0.42, "gap_is_direct": false, "least_direct_gap_eV": 0.52, "density_g_per_cm3": 7.95, "volume_Å3_per_atom": 13.92, "magnetic_order": "none", "formation_energy_with_spin_orbit_eV_per_atom": -2.887, "band_gap_with_spin_orbit_eV": 0.43, "least_direct_gap_with_spin_orbit_eV": 0.53, "dimensions_of_bonding": 3, "is_polar": false, "nearest_neighbours_Å": {"Re–O": 1.9, "La–O": 2.4}, "neighbours": {"La1 and La3": "9 O at 2.40 to 2.99 Å [more O from 3.17 Å]", "La2": "8 O at 2.44 to 2.72 Å [LaO₈ cube; 1 more O at 3.35 Å]", "Re1": "6 O at 1.90 to 2.02 Å and 1 Re at 2.41 Å [ReO₆ octahedron, angles 82 to 107°]", "Re2": "4 O (1 at 1.91, 2 at 1.92 and 1 at 1.93 Å) and 1 Re at 2.25 Å [ReO₄, all to one side, with angles of 86 to 154°]", "O1, O2, O3, O4, O6, O8 and O9": "1 Re at 1.90 to 1.97 Å and 3 La at 2.43 to 2.73 Å", "O5": "1 Re at 1.99 Å and 3 La (1 at 2.40, 1 at 2.43 and 1 at 2.99 Å)", "O7": "2 Re at 2.01 and 2.02 Å (73° apart) and 2 La at 2.46 and 2.85 Å"}, "shortest_distances_of_other_pairs_Å": {"La–Re": 3.42, "La–La": 3.79}, "lowest_mixture_of_other_formulas": [{"formula": "La2ReO5", "space_group": "I4/m", "share_of_atoms": 0.519, "formation_energy_eV_per_atom": -3.068, "structure_is_from": "the Materials Project"}, {"formula": "La3Re2O10", "space_group": "C2/m", "share_of_atoms": 0.292, "formation_energy_eV_per_atom": -2.855, "structure_is_from": "the Materials Project"}, {"formula": "La4Re6O19", "space_group": "I23", "share_of_atoms": 0.188, "formation_energy_eV_per_atom": -2.468, "structure_is_from": "the Materials Project"}], "energy_above_that_mixture_meV_per_atom": -3}, "measured": ["Measured at an unlisted temperature: a = 5.673 Å, b = 6.858 Å, c = 11.136 Å, α = 76.38°, β = 75.89° and γ = 68.83° (Besse et al., Acta Crystallographica B, 1978; COD 1001202). The relaxed volume is 0.8% larger. In the measured cell, the relaxed fractional coordinates put every atom within 0.04 Å of its measured place.", "Measured: volume 13.81 Å³/atom (diffraction)."], "notes_on_the_results": {"notes": ["With a gap as narrow as this crystal's, r²SCAN can put the wrong valley lowest, as it does in Ge.", "Through its 9 O, La1 shares a face with 1 La, edges with 7 La and 3 Re, and corners with 4 Re. Through its 8 O, La2 shares edges with 8 La and 2 Re, and corners with 4 Re. Through its 9 O, La3 shares faces with 1 La and 1 Re, edges with 7 La and 3 Re, and a corner with 1 Re. Through its 6 O, Re1 shares a face with 1 La, edges with 4 La and 1 Re, and corners with 5 La. Through its 4 O, Re2 shares edges with 4 La, and corners with 4 La.", "The relaxed crystal is itself among the listed phases, one from the Materials Project, and the Materials Project or the COD lists a sample in its space group.", "No lower state came from starting with parallel or opposed spins. The first, coarse run had moments, which died in the relaxation.", "The band gap is indirect, from the zone-boundary point k = (0.5, 0.5, 0.5) to the zone-boundary point k = (0, 0, 0.5). The least direct gap lies at Γ. Here k is in the reciprocal axes of the conventional cell.", "In r²SCAN, a gap as narrow as this crystal's is often half the real one, or less."]}, "run_times": {"relaxation_and_ground_state": ["The learned potential PET-MAD, first guess at the structure, which DFT may not use (28 atoms): 14 s on 4 vCPUs (Intel Xeon).", "r²SCAN single point, 6 runs (28 atoms): from 11 s (60 k-points, light settings) to 42 s (60 k-points, spin-polarised, light settings) on 16 vCPUs (AMD EPYC), summing to 2.4 min.", "r²SCAN relaxation, 2 runs (28 atoms, 112 k-points, spin-polarised, 9 steps): 1.8 to 2.0 min each on 16 vCPUs (AMD EPYC).", "r²SCAN single point with band energies, 2 runs (28 atoms, 72 k-points): 18 s (bands at 36 k-points) and 49 s (bands at 193 k-points) on 16 vCPUs (AMD EPYC).", "r²SCAN+SOC single point with band energies (28 atoms, 32 k-points, bands at 14 k-points): 43 s on 16 vCPUs (AMD EPYC).", "Together these used 2.2 vCPU-hours."]}}